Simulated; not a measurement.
{"formula": "MgInAlS4", "space_group": "I-4", "property": "Raman spectrum", "method": {"name": "harmonic modes at Γ, from force constants, Born charges and Raman tensors by perturbation theory in r²SCAN, with Placzek's formula for a powder's areas at 532 nm and 300 K, off resonance", "program": "The DFT code, with our own scripts for the modes, their symmetries and their areas", "known_error": "In our tests on 40 insulators, half of 110 measured Raman lines were met within 1.4%, and nine in ten within 7%; the line of largest area was the one that is measured strongest in 8 of 10 crystals (whose spectra we took from memory), and no efficiency was set against a measured one."}, "notes": ["Strongest means of largest area. Widths aren't calculated, and a narrow line may stand taller.", "Only a few kinds of bond are examined in naming a mode's motion, so it may also stretch others.", "Stability away from Γ wasn't calculated.", "The remaining notes are on the crystal's structure and ground state.", "The gap in r²SCAN is typically 20 to 30% too narrow, by our tests."], "values": {"lines_allowed_by_symmetry": 13, "strongest_line_cm-1": 200, "strongest_line_percent_of_area": 45, "strongest_line_efficiency_1e-9_per_cm_per_sr": 640, "total_efficiency_1e-9_per_cm_per_sr": 1400, "lines": [{"frequency_cm-1": 102, "symmetry": "E", "area_percent_of_strongest": 36, "kinetic_energy_and_motion": "S 62%, In 28%"}, {"frequency_cm-1": 110, "symmetry": "B", "area_percent_of_strongest": 9, "kinetic_energy_and_motion": "In 42%, S 29%, Mg 28%"}, {"frequency_cm-1": 158, "symmetry": "E", "area_percent_of_strongest": "<1", "kinetic_energy_and_motion": "S 46%, Mg 23%, Al 16%"}, {"frequency_cm-1": 198, "symmetry": "B", "area_percent_of_strongest": 3, "kinetic_energy_and_motion": "S 73%, Al 26%"}, {"frequency_cm-1": 200, "symmetry": "A", "area_percent_of_strongest": 100, "kinetic_energy_and_motion": "S 100%"}, {"frequency_cm-1": 291, "symmetry": "E", "area_percent_of_strongest": 7, "kinetic_energy_and_motion": "S 53%, Mg 27%, In 15%"}, {"frequency_cm-1": 295, "symmetry": "A", "area_percent_of_strongest": 46, "kinetic_energy_and_motion": "S 100%"}, {"frequency_cm-1": 296, "symmetry": "B", "area_percent_of_strongest": 4, "kinetic_energy_and_motion": "S 47%, Mg 30%, In 18%"}, {"frequency_cm-1": 336, "symmetry": "E", "area_percent_of_strongest": 4, "kinetic_energy_and_motion": "S 59%, Mg 37%"}, {"frequency_cm-1": 354, "symmetry": "A", "area_percent_of_strongest": 7, "kinetic_energy_and_motion": "S 100%"}, {"frequency_cm-1": 354, "symmetry": "B", "area_percent_of_strongest": 2, "kinetic_energy_and_motion": "S 64%, Mg 33%"}, {"frequency_cm-1": 405, "symmetry": "B", "area_percent_of_strongest": "<1", "kinetic_energy_and_motion": "Al 57%, S 43%; stretches Al–S"}, {"frequency_cm-1": 450, "symmetry": "E", "area_percent_of_strongest": "<1", "kinetic_energy_and_motion": "Al 63%, S 37%; stretches Al–S"}], "optical_modes_by_where_symmetry_allows_them": {"Raman": "3A", "Raman and infrared": "5B + 5E"}, "mean_electronic_permittivity": 4.47}, "structure": {"cell": {"a": 5.716, "c": 10.312}, "sites": [["Mg", "2a", 0, 0, 0], ["In", "2b", 0, 0, 0.5], ["Al", "2c", 0, 0.5, 0.25], ["S", "8g", 0.2371, 0.2599, 0.1368]], "relaxed_in": "r²SCAN", "starting_structure": "a calculated one, made by putting other elements into a structure from the Materials Project or the Crystallography Open Database and relaxing it with the learned potential PET-OMat"}, "ground_state": {"method": "r²SCAN", "program": "dft", "energy_above_hull_meV_per_atom": 15, "magnetic_order": "none"}, "notes_on_the_results": {"notes": ["In the vibration at 200 cm⁻¹, with the largest move of an atom taken as 0.1 Å, the first-order changes of length include +0.03 Å for Al–S (2.25 Å long), +0.05 Å for Mg–S (2.46 Å long) and +0.02 Å for In–S (2.48 Å long).", "Polar modes are given at their transverse frequencies, with only the Raman area that is scattered within about 15 cm⁻¹ of those. Their longitudinal and oblique waves scatter at other frequencies, up to 486 cm⁻¹, and are left out of the lines, the total and the shares."]}, "run_times": {"this_property": ["r²SCAN DFPT Γ-point phonons, permittivity and Born charges with their ground state (7 atoms, 4×4×4 k-mesh, further k-points of its own for the field's response): 17 s on 16 vCPUs (AMD EPYC).", "r²SCAN DFPT Raman tensors and χ⁽²⁾ with their ground state (7 atoms, 3×3×3 k-mesh, 6×6×6 k-mesh for the density and further k-points of its own for the field's response): 35 s on 16 vCPUs (AMD EPYC).", "Together these used 14 vCPU-minutes."]}}